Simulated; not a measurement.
{"material": "amorphous Al₇₉Si₁₆Ti₅ oxide", "family": "silicate glasses and oxynitrides", "design": {"base": "Al", "second": "Si", "second_percent": 16, "third": "Ti", "third_percent": 5, "fourth": null, "fourth_percent": 0, "nitrogen": 0}, "nominal_atomic_percent": {"Al": 30.33, "O": 61.61, "Si": 6.14, "Ti": 1.92}, "method": "One cell of this glass, which learned potentials quenched from the melt and DFT then relaxed. One cell's values scatter about the glass's. Springs kept the hot anions from pairing. So fast a quench leaves more disorder than a real glass has, and the composition may really crystallise or unmix. VASP then calculated the cells in r²SCAN+rVV10 at one k-point, without spin. A cell counts as relaxed if no force is over 0.15 eV/Å. A learned potential proposes how the ions follow a strain or a field, and directions in which it slides are pinned. That can leave one cell's modulus a fifth too high. The moduli are Voigt's averages, an upper bound. Neighbours are counted within 1.32 times the cation's usual distance to its three nearest anions, and their means are over the cations. The mean bond length averages each kind of bond's median. The formation energy is from the elements' crystals and molecules, whose runs had their own cutoff and k-meshes, with no correction. The electrons' responses are plain r²SCAN's. The spectrum is of independent electrons on a finer mesh, with the empty bands raised by HSE06's shift. Tauc's line is fitted where α is 30,000 to 200,000 per cm, and no gap is given where it ends well below the cells' lowest transitions. The index is at 633 nm, from ε∞ in a finite field, with that spectrum's dispersion.", "check_against_measurements": {"summary": "Against measurements on dense films and bulk glasses of oxides and oxynitrides, this method's mean error, and its root-mean-square error in a change, were: density 1% low and 5% (45 cases); Young's modulus 18% low and 21% (29 cases); index 1% high and 3% (34 cases); dielectric constant κ 3% low and 37% (76 cases); Tauc gap 13% low and 23% (31 cases, and 1 with no value). Over amorphous materials of all sorts, they were 1% high and 2% for 50 bond lengths, and 1% high and 13% for 53 coordination numbers. No formation energy or thermal conductivity was compared.", "properties": {"density": {"bar": "met", "least_change_taken_as_resolved": "12%"}, "Young's modulus": {"bar": "missed, with an error in a change of 21% (23% among films), against a bar of 11% and 64% for predicting no change", "least_change_taken_as_resolved": "26%"}, "refractive index": {"bar": "missed, with an error in a change of 4.1% among films, against a bar of 3.5% and 19% for predicting no change", "least_change_taken_as_resolved": "7%"}, "dielectric constant κ": {"bar": "missed, with an error in a change of 37% (45% among films), against a bar of 15% and 90% for predicting no change", "least_change_taken_as_resolved": "45%"}, "Tauc gap": {"bar": "missed, with an error in a change of 23%, against a bar of 9% and 39% for predicting no change", "least_change_taken_as_resolved": "26%"}, "mean bond length": {"bar": "missed, with an error in a change of 2.7% among films, against a bar of 2% and 22% for predicting no change", "least_change_taken_as_resolved": "4%"}, "mean coordination number": {"bar": "missed, with an error in a change of 13% (15% among films), against a bar of 10% and 69% for predicting no change", "least_change_taken_as_resolved": "17%"}}}, "atoms_in_the_cell": {"Al": 30, "O": 61, "Si": 6, "Ti": 2}, "density_g_per_cm3": 2.941, "youngs_modulus_gpa": 128.068, "mean_coordination": 4.526, "mean_bond_length_angstrom": 1.788, "formation_energy_ev_per_atom": -3.155, "bulk_modulus_gpa": 88.106, "shear_modulus_gpa": 50.912, "failures": [], "structure_from_the_learned_potential": {"cubic_cell_side_angstrom": 10.477, "positions_angstrom": {"Al": [[3.384, 0.267, 6.414], [8.907, 5.314, 5.925], [9.173, 2.397, 1.293], [7.01, 10.119, 2.727], [2.675, 6.633, 2.638], [9.563, 8.641, 3.691], [5.406, 9.333, 8.005], [1.425, 0.509, 2.229], [2.383, 8.344, 7.698], [3.765, 1.677, 0.532], [5.44, 1.837, 8.308], [4.016, 3.836, 3.368], [7.002, 4.576, 2.372], [4.12, 4.331, 0.775], [7.861, 0.134, 7.646], [7.171, 3.436, 7.013], [3.999, 7.458, 10.407], [6.85, 8.519, 5.33], [5.454, 7.449, 2.911], [6.778, 0.68, 10.436], [1.818, 9.1, 0.418], [9.94, 5.614, 2.914], [3.83, 3.641, 6.378], [6.091, 5.375, 9.948], [8.338, 5.836, 8.857], [9.571, 10.113, 1.09], [5.842, 5.543, 5.006], [6.622, 8.497, 0.073], [8.733, 6.966, 0.938], [9.571, 7.824, 6.733]], "O": [[6.403, 8.755, 3.63], [8.53, 6.556, 7.33], [2.691, 0.319, 0.9], [0.553, 2.4, 5.531], [2.641, 8.366, 9.454], [9.019, 9.246, 7.639], [4.3, 4.694, 5.067], [9.687, 6.117, 10.042], [1.18, 2.539, 8.4], [7.263, 6.735, 10.058], [6.248, 10.006, 1.153], [5.9, 3.562, 3.563], [5.414, 7.553, 1.205], [5.271, 3.206, 7.253], [8.377, 1.028, 0.492], [0.591, 5.082, 1.656], [2.493, 7.358, 5.93], [0.612, 8.133, 7.729], [5.319, 1.618, 10.085], [7.168, 1.789, 7.986], [8.4, 5.402, 1.72], [9.566, 0.998, 7.59], [6.442, 1.003, 3.558], [9.187, 4.923, 4.272], [3.143, 1.975, 5.874], [0.519, 8.607, 4.733], [1.368, 4.859, 9.664], [3.266, 3.133, 9.962], [0.698, 9.404, 1.834], [4.095, 8.39, 7.177], [5.233, 8.319, 9.423], [3.979, 2.796, 1.838], [6.313, 5.987, 3.36], [5.525, 7.285, 5.556], [9.644, 3.515, 0.046], [4.324, 5.699, 10.005], [0.03, 1.372, 1.701], [5.959, 4.37, 0.904], [1.329, 6.299, 3.71], [3.653, 5.23, 2.247], [1.901, 0.833, 3.833], [7.092, 4.958, 6.004], [8.552, 8.179, 5.174], [8.433, 8.677, 0.554], [9.583, 7.329, 2.531], [3.854, 7.482, 3.763], [1.949, 10.147, 7.297], [8.778, 9.976, 2.828], [9.129, 3.946, 7.165], [6.625, 9.627, 6.655], [3.9, 9.672, 5.128], [0.016, 6.386, 5.967], [4.537, 0.453, 7.759], [6.897, 10.011, 9.097], [7.542, 2.474, 5.439], [7.082, 4.581, 8.719], [8.038, 2.932, 2.616], [2.795, 4.36, 7.534], [0.323, 9.904, 9.96], [2.694, 7.671, 1.234], [2.403, 3.451, 3.943]], "Si": [[0.082, 4.824, 0.168], [7.06, 2.412, 3.924], [2.18, 3.738, 8.861], [3.977, 8.077, 5.432], [1.917, 2.162, 4.696], [1.108, 7.143, 5.06]], "Ti": [[10.321, 2.57, 7.162], [0.227, 9.956, 8.168]]}}, "structure_relaxed_by_dft": {"cubic_cell_side_angstrom": 10.499, "positions_angstrom": {"Al": [[3.396, 0.269, 6.432], [8.928, 5.326, 5.942], [9.195, 2.398, 1.301], [7.024, 10.134, 2.735], [2.69, 6.657, 2.651], [9.583, 8.652, 3.697], [5.427, 9.355, 8.025], [1.426, 0.511, 2.236], [2.393, 8.359, 7.72], [3.773, 1.687, 0.535], [5.456, 1.838, 8.327], [4.022, 3.845, 3.376], [7.0, 4.588, 2.364], [4.126, 4.349, 0.779], [7.884, 0.139, 7.668], [7.181, 3.448, 7.029], [4.01, 7.487, 10.437], [6.869, 8.533, 5.344], [5.472, 7.467, 2.921], [6.797, 0.682, 10.461], [1.822, 9.119, 0.422], [9.937, 5.622, 2.915], [3.843, 3.643, 6.39], [6.095, 5.388, 9.958], [8.344, 5.859, 8.87], [9.594, 10.13, 1.092], [5.855, 5.558, 5.021], [6.635, 8.514, 0.077], [8.754, 6.981, 0.937], [9.602, 7.844, 6.742]], "O": [[6.426, 8.766, 3.641], [8.556, 6.576, 7.343], [2.69, 0.33, 0.899], [0.559, 2.397, 5.558], [2.648, 8.383, 9.479], [9.049, 9.271, 7.641], [4.317, 4.695, 5.077], [9.693, 6.119, 10.059], [1.18, 2.549, 8.411], [7.273, 6.749, 10.072], [6.271, 10.024, 1.154], [5.91, 3.564, 3.553], [5.43, 7.577, 1.213], [5.281, 3.207, 7.269], [8.398, 1.026, 0.5], [0.573, 5.095, 1.66], [2.5, 7.386, 5.943], [0.617, 8.158, 7.738], [5.329, 1.61, 10.106], [7.185, 1.796, 7.998], [8.399, 5.428, 1.732], [9.589, 0.997, 7.632], [6.475, 1.003, 3.564], [9.214, 4.938, 4.291], [3.149, 1.979, 5.89], [0.513, 8.619, 4.746], [1.363, 4.863, 9.681], [3.275, 3.149, 9.98], [0.701, 9.428, 1.836], [4.111, 8.413, 7.194], [5.246, 8.343, 9.445], [3.983, 2.815, 1.836], [6.312, 5.993, 3.369], [5.542, 7.3, 5.567], [9.664, 3.511, 0.046], [4.329, 5.722, 10.032], [0.023, 1.371, 1.718], [5.965, 4.388, 0.895], [1.344, 6.322, 3.715], [3.664, 5.249, 2.258], [1.895, 0.83, 3.847], [7.107, 4.972, 6.016], [8.573, 8.191, 5.18], [8.454, 8.688, 0.55], [9.607, 7.344, 2.533], [3.873, 7.5, 3.776], [1.965, 10.168, 7.323], [8.792, 9.979, 2.829], [9.142, 3.952, 7.173], [6.648, 9.64, 6.672], [3.914, 9.698, 5.142], [0.025, 6.396, 5.986], [4.558, 0.452, 7.772], [6.92, 10.038, 9.117], [7.551, 2.488, 5.451], [7.092, 4.598, 8.726], [8.054, 2.947, 2.616], [2.805, 4.368, 7.546], [0.318, 9.913, 9.985], [2.706, 7.696, 1.245], [2.408, 3.452, 3.949]], "Si": [[0.074, 4.828, 0.165], [7.077, 2.424, 3.928], [2.186, 3.747, 8.875], [3.99, 8.098, 5.448], [1.922, 2.163, 4.711], [1.115, 7.153, 5.072]], "Ti": [[10.332, 2.576, 7.182], [0.232, 9.975, 8.187]]}}, "run_times": ["melt and quench on the learned potential PET-MAD-S 1.6 (with VASP's single points, to correct its pressure), 6 runs (99 atoms): 2,745 to 4,813 s each on 4 vCPUs (Intel Xeon).", "r²SCAN+rVV10 relaxation in VASP, 6 runs (99 atoms): 193 to 397 s each on 16 vCPUs (AMD EPYC, Intel Xeon).", "r²SCAN response to a field in VASP, 4 runs (99 atoms): 474 to 1,323 s each on 16 vCPUs (AMD EPYC, Intel Xeon).", "r²SCAN+rVV10 force constants in VASP, 4 runs (99 atoms): 587 to 740 s each on 16 vCPUs (AMD EPYC, Intel Xeon).", "r²SCAN+rVV10 elastic constants in VASP, 6 runs (99 atoms): 577 to 1,701 s each on 16 vCPUs (AMD EPYC, Intel Xeon).", "HSE06 levels in VASP, 4 runs (99 atoms): 93 to 198 s each on 16 vCPUs (AMD EPYC, Intel Xeon).", "r²SCAN optical spectrum in VASP, 4 runs (99 atoms): 260 to 344 s each on 16 vCPUs (Intel Xeon)."]}